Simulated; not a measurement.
{"formula": "BeCdSi2P4", "space_group": "I-4", "property": "quasiparticle band gap", "method": {"name": "G₀W₀ from r²SCAN, without phonons or spin–orbit coupling, but for the values that name the coupling", "program": "dft", "known_error": "In our tests on 44 semiconductors without heavy atoms, none an oxide, G₀W₀ from r²SCAN missed the measured band gap by 0.15 eV on average, and was more often too wide."}, "notes": ["For the gap with spin–orbit coupling, each band edge is moved as the coupling moves it in r²SCAN.", "The DFT code gives the quasiparticle levels, and our own scripts extrapolate them in plane waves and k-points and interpolate them onto a denser mesh of k-points.", "Coordinates of k are in the reciprocal axes of the conventional cell."], "caution": "Some of these results are doubtful; see the notes after them.", "values": {"band_gap_eV": 2.25, "gap_type": "direct, or nearly so", "valence_top_at": "Γ", "conduction_bottom_at": "Γ", "least_direct_gap_eV": 2.25, "numerical_error_eV": 0.06, "quasiparticle_weight_at_valence_top": 0.78, "quasiparticle_weight_at_conduction_bottom": 0.79, "gap_between_the_same_states_in_r²SCAN_eV": 1.69, "gap_between_the_same_states_with_bare_exchange_eV": 6.9, "band_gap_with_spin_orbit_eV": 2.23, "least_direct_gap_with_spin_orbit_eV": 2.23}, "structure": {"cell": {"a": 5.376, "c": 10.466}, "sites": [["Be", "2a", 0, 0, 0], ["Cd", "2c", 0, 0.5, 0.25], ["Si", "2b", 0, 0, 0.5], ["Si", "2d", 0, 0.5, 0.75], ["P", "8g", 0.2257, 0.2668, 0.8856]], "relaxed_in": "r²SCAN", "starting_structure": "a calculated one from the Open Quantum Materials Database"}, "ground_state": {"method": "r²SCAN", "program": "dft", "energy_above_hull_meV_per_atom": 48, "band_gap_eV": 1.63, "magnetic_order": "none"}, "notes_on_the_results": {"notes": ["Those differ slightly, which adds to the error of any difference between the runs, and can by itself fail a check.", "Other k-points, in another valley or along a flat band, lie so near an edge in energy that whether the gap is direct is too close to tell. Taken at face value, the conduction band is about as high at a point near k = (0.14, 0, 1) as at Γ.", "In r²SCAN the conduction-band bottom is at a point near k = (0.14, 0, 1), where G₀W₀'s band is too near its own bottom to tell which is lower.", "In r²SCAN, G₀W₀'s two edge states lie 0.06 eV farther apart than r²SCAN's own band edges.", "On 64 k-points, with the screening and the empty bands cut off at 100 eV, G₀W₀'s gap is an unconverged 2.09 eV. Extrapolating the mesh, from 32 and 64 points, changes that by 0.00 eV. Extrapolating the basis, by runs with harder PAW files and cutoffs of up to 260 eV on a coarser mesh, and by a remainder that is fitted to higher cutoffs in small cells, changes it by +0.15 eV. The numerical error is about ±0.06 eV, mostly from the basis."]}, "run_times": {"this_property": ["G₀W₀@r²SCAN quasiparticle energies with their ground state, 4 runs (8 atoms, 368 bands, 100 eV screening cutoff): from 7 s (4 k-points) to 46 s (4×4×4 k-mesh) on 4 vCPUs (AMD EPYC), summing to 84 s.", "G₀W₀@r²SCAN quasiparticle energies with their ground state, 3 runs (8 atoms, 4 k-points): from 34 s (395 bands, 105 eV screening cutoff) to 11 min (1,466 bands, 260 eV screening cutoff) on 4 vCPUs (AMD EPYC), summing to 13 min.", "r²SCAN single point with band energies, 3 runs (8 atoms, 75 k-points): from 7 s (bands at 4 k-points) to 8 s (bands at 2 k-points) on 4 vCPUs (AMD EPYC), summing to 22 s.", "r²SCAN+SOC single point with band energies (8 atoms, 75 k-points, with a search for the band edges over many further k-points): 13 s on 16 vCPUs (AMD EPYC).", "Together these used 61 vCPU-minutes."]}}